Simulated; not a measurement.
{"film": "amorphous In–Ga–Zn oxide (In:Ga:Zn = 5:1:3)", "defect": "an oxygen vacancy", "method": "Plane-wave PAW DFT in VASP 6.6.1, with the potentials In_d, Ga_d_GW, Zn, O and H, at 450 eV, in a periodic amorphous cell of about 72 metal atoms, made self-consistent at the one k-point (¼, ¼, ¼). Each run begins with a rough one in PBEsol, which in a charged cell gives a BRMIX warning, as it starts from neutral atoms. Every run is a single point at a structure that r²SCAN relaxed in our DFT code, in a cell that a learned potential had quenched. A defect's structure is a minimum from a search about one site. It needn't be the lowest there, nor its charge the stable one. The cell has one defect for about 100 O, and a uniform background cancels any charge. Its O are matched to the perfect film's by the least movement, which also names any vacant site, and a distance from the defect is from the nearest of that site and its H. The O K edge is the absorption of X-rays by one O's 1s electron, in the dipole approximation, as the mean of three polarisations. The cell is made self-consistent, without spin, with a whole 1s electron or half of one taken from that O and from the cell, in the meta-GGA r²SCAN or LAK. With that density held, the empty levels are found at four special k-points. A line's energy is its level, plus the cost in total energy of the whole hole in the same functional, plus one constant for each method, which puts crystalline ZnO's highest peak at 537.6 eV, the median of seven published spectra, which span 1.1 eV. Lines are Gaussians, 1 eV wide at half height, and there are no vibrations or excitations of a second electron. Everything is for 528 to 548 eV. The edge is where the cross-section first reaches 0.25 Mb, the mean energy is weighted by it, and a peak is a maximum that stands out by 3% of the highest. An initial-state shift is the depth of r²SCAN's 1s level with no hole, less the mean in the perfect cell. For that, the levels of the half of the atoms that lie furthest from the defect are aligned with the perfect cell's. The O is the hydroxyl's, or at a vacancy the one within 4 Å whose level the vacancy changes most, up or down. It's compared with the O at the same site of the perfect film. A film's spectrum would be the mean over all its O. In, Ga and Zn count as bonded to O within 2.65, 2.35 and 2.5 Å, and to H within 2.45, 2.2 and 2.25, and H to O within 1.3.", "film's_making": "The film is modelled by 6 cubic, periodic and stoichiometric cells of 168 atoms, with no surface and no hydrogen of their own. A learned potential cooled each from a melt, at 10 K/ps from 1,900 to 700 K, at no pressure. 2 more of this film's cells were dropped for beginning to crystallise. r²SCAN relaxed the cells to zero pressure, though a cube keeps a shear stress of about 1 GPa, and aged them: it put a vacancy (neutral, and +2) or a proton at each O, or a hydride beside each metal atom, relaxed, undid that and relaxed again, and kept any form that was over 0.04 eV lower with no O–O or metal–metal bond. A wider search can still find lower ones. A sputtered or ALD film isn't made so, and its structure may differ.", "known_errors": "At three sites in r²SCAN with a whole hole, a 3×3×3 mesh in place of the four k-points changed the cross-section by 1% on average, and moved the edge and peaks by at most 0.1 eV, though a faint peak can come or go. No larger cell was tried, and no second code has repeated a spectrum.", "lab_check": "Six measured peaks of crystalline β-Ga₂O₃, In₂O₃ and Mg(OH)₂ were compared with our nearest ones. On the scale that we had fixed beforehand, from the highest peaks of ZnO and MgO, r²SCAN's with a whole hole were 1.0 eV off on average, or 30% of the peaks' spacing, which misses our bar of 15%. That matched different peaks of MgO, so after seeing the spectra we set the scale here on ZnO alone. On it the miss is 0.5 eV (15%) with a whole hole in either functional, which is no fresh test. Half a hole does as well on the oxides, but gives no separate first peak in the hydroxide. The heights weren't checked, and we found no measured spectrum of a film like these or of a defect.", "series": "O K edges: oxygen vacancies in amorphous In–Ga–Zn oxide (In:Ga:Zn = 5:1:3)", "cell": {"name": "cell 6, site 122", "atoms_with_no_defect": "In40 Ga8 Zn24 O96", "side_Å": 12.89, "film's_density_g/cm³": 6.31}, "charge": "0", "metals_about_the_vacant_site_in_the_perfect_film": "In2Zn2", "atoms_within_4_Å_of_the_defect_or_described_below,_by_their_numbers_in_this_cell,_xyz_in_Å": "the vacant site: 0.00 0.00 0.00; Zn 52: 1.08 -0.50 0.87; In 16: 0.76 0.94 -1.52; In 6: -1.18 -1.36 -0.97; O 128: -1.03 2.24 -0.97; O 77: -2.79 -0.07 0.04; O 131: 1.59 0.96 2.15; Zn 53: -2.14 1.13 1.53; O 76: -0.94 -2.75 0.62; O 159: -1.58 0.08 -2.56; O 126: 2.98 -0.71 0.13; O 125: 1.12 -1.74 2.38; O 116: 0.52 -2.57 -1.83; O 120: -1.48 -0.11 2.85; O 88: 2.40 2.15 -0.81; Zn 60: 3.11 1.24 0.86; Zn 62: -2.81 1.40 -1.53; In 23: -0.96 -2.10 2.66; O 151: 2.49 -0.06 -2.67; O 102: -1.17 2.82 2.04; In 31: 2.67 -2.05 -1.46; In 25: 0.94 2.93 2.46; Zn 66: -1.32 3.75 0.28; O 136: 0.47 2.03 -3.41", "about_this_form": ["This form is a minimum in r²SCAN, but not in HSE06. Relaxing it in HSE06 in our DFT code led to another structure, with a move of 0.6 Å. All values here, HSE06's included, are at r²SCAN's structure.", "In r²SCAN this form's highest filled level lies 0.3 to 0.7 eV under the conduction edge. "], "O": "atom 151", "is": "the most changed O within 4 Å", "neighbours_(and_how_many_O_each_metal_has)": "Zn at 1.98 Å (4 O), In at 2.19 Å (5 O), In at 2.30 Å (4 O), In at 2.34 Å (6 O)", "from_the_defect_Å": 3.65, "in_the_perfect_film": "Zn at 1.99 Å (4 O), In at 2.21 Å (5 O), In at 2.26 Å (6 O), In at 2.35 Å (6 O)", "moved_from_there_Å": 0.13, "initial-state_shift_in_r²SCAN_eV": 0.11, "of_which_the_change_from_the_perfect_film_eV": -0.2, "absorption_in_the_perfect_film": {"cross-section_in_Mb_at_every_0.5_eV_from_528_eV": {"r²SCAN, whole hole": "0.00 0.00 0.00 0.00 0.01 0.04 0.12 0.31 0.66 0.98 1.09 0.96 0.77 0.68 0.62 0.62 0.67 0.74 0.76 0.74 0.71 0.65 0.59 0.52 0.44 0.37 0.33 0.34 0.35 0.34 0.33 0.37 0.38 0.35 0.30 0.26 0.27 0.30 0.33 0.34 0.35", "r²SCAN, half a hole": "0.00 0.00 0.00 0.01 0.03 0.09 0.19 0.40 0.68 0.98 1.16 1.06 0.89 0.76 0.68 0.74 0.86 0.91 0.91 0.91 0.91 0.88 0.80 0.67 0.55 0.46 0.44 0.44 0.41 0.38 0.42 0.47 0.44 0.38 0.31 0.29 0.32 0.34 0.36 0.36 0.37", "LAK, whole hole": "0.00 0.00 0.00 0.00 0.01 0.05 0.14 0.35 0.72 1.01 1.07 0.92 0.75 0.66 0.61 0.60 0.65 0.71 0.73 0.71 0.68 0.61 0.56 0.50 0.42 0.36 0.32 0.33 0.35 0.35 0.33 0.36 0.37 0.33 0.29 0.25 0.26 0.31 0.33 0.34 0.34"}, "peaks_in_eV_(and_Mb)": {"r²SCAN, whole hole": "532.9 (1.09), 536.9 (0.76), 543.8 (0.39)", "r²SCAN, half a hole": "533.0 (1.16), 536.5 (0.91), 543.5 (0.47)", "LAK, whole hole": "532.8 (1.07), 536.8 (0.73), 543.8 (0.37)"}, "edge_eV": {"r²SCAN, whole hole": 531.38, "r²SCAN, half a hole": 531.16, "LAK, whole hole": 531.31}, "mean_energy_eV": {"r²SCAN, whole hole": 537.93, "r²SCAN, half a hole": 537.97, "LAK, whole hole": 537.88}}, "absorption_with_the_defect": {"cross-section_in_Mb_at_every_0.5_eV_from_528_eV": {"r²SCAN, whole hole": "0.00 0.00 0.00 0.00 0.03 0.09 0.20 0.43 0.74 0.88 0.85 0.71 0.65 0.66 0.65 0.68 0.76 0.84 0.84 0.78 0.72 0.66 0.57 0.47 0.40 0.35 0.34 0.35 0.35 0.36 0.40 0.43 0.39 0.31 0.26 0.27 0.30 0.32 0.34 0.34 0.34", "r²SCAN, half a hole": "0.00 0.00 0.00 0.03 0.08 0.15 0.31 0.56 0.78 0.94 0.86 0.74 0.73 0.70 0.71 0.80 0.93 1.01 1.01 0.98 0.95 0.88 0.73 0.59 0.50 0.46 0.45 0.43 0.42 0.45 0.51 0.50 0.42 0.33 0.31 0.33 0.34 0.36 0.36 0.35 0.38", "LAK, whole hole": "0.00 0.00 0.00 0.01 0.04 0.12 0.22 0.47 0.77 0.88 0.82 0.67 0.63 0.65 0.64 0.67 0.75 0.81 0.80 0.73 0.67 0.62 0.55 0.45 0.38 0.34 0.34 0.35 0.36 0.37 0.40 0.42 0.37 0.30 0.25 0.27 0.30 0.32 0.33 0.33 0.33"}, "peaks_in_eV_(and_Mb)": {"r²SCAN, whole hole": "532.6 (0.89), 536.7 (0.85), 543.5 (0.43)", "r²SCAN, half a hole": "532.6 (0.94), 536.6 (1.02), 543.2 (0.52)", "LAK, whole hole": "532.5 (0.88), 536.7 (0.82), 543.4 (0.42)"}, "edge_eV": {"r²SCAN, whole hole": 531.16, "r²SCAN, half a hole": 530.85, "LAK, whole hole": 531.09}, "mean_energy_eV": {"r²SCAN, whole hole": 538.0, "r²SCAN, half a hole": 538.0, "LAK, whole hole": 537.96}}, "change_from_the_perfect_film_eV": {"edge": {"r²SCAN, whole hole": -0.22, "r²SCAN, half a hole": -0.32, "LAK, whole hole": -0.22}, "mean energy": {"r²SCAN, whole hole": 0.07, "r²SCAN, half a hole": 0.03, "LAK, whole hole": 0.07}}, "run_times": ["r²SCAN ground state, with core levels and field gradients, in VASP, 2 runs (167 to 168 atoms): 766 to 821 s each on 16 vCPUs (AMD EPYC).", "r²SCAN single point with a core hole, and its absorption at that density, in VASP, 2 runs (167 to 168 atoms): 1,492 to 1,928 s each on 16 vCPUs (Intel Xeon).", "r²SCAN single point with half a core hole, and its absorption at that density, in VASP, 2 runs (167 to 168 atoms): 2,117 to 3,097 s each on 16 vCPUs (AMD EPYC, Intel Xeon).", "LAK single point with a core hole, and its absorption at that density, in VASP, 2 runs (167 to 168 atoms): 2,224 to 2,449 s each on 16 vCPUs (AMD EPYC).", "LAK ground state, with core levels and field gradients, in VASP, 2 runs (167 to 168 atoms): 646 to 1,006 s each on 16 vCPUs (AMD EPYC)."]}